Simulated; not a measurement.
{"formula": "Y2SiO5", "space_group": "P2_1/c", "property": "point defect", "of": {"defect": "interstitial Y"}, "method": {"name": "r²SCAN supercell at one k-point, searched from several starting structures in PBEsol, corrected for its size, and set against HSE06's band edges", "program": "VASP 6.6.1, with our DFT code for the band edges and the permittivity, and pydefect 0.10.1 for the correction", "known_error": "This sort of defect wasn't checked systematically, but donors' levels deeper than 0.1 eV were 0.4 eV from measured ones on average, and anion vacancies' 0.6 eV; formation energies were 0.5 eV off for Schottky and Frenkel pairs, nearly all in halides, and a like calculation of neutral oxygen vacancies was 0.8 eV off."}, "notes": ["Charges from +3 to −1 were calculated, in a supercell of 64 atoms whose images lie 9.6 Å apart. There, at one mean-value k-point, away from Γ, VASP relaxed 15 defect structures with PBEsol, and then, with r²SCAN, the best at each charge that the defect held. A relaxation stops, often at its first step in the second functional, once it is predicted to gain under 4 meV more in the first or 8 meV in the second, and that gain is counted. One that runs out of steps may have up to 50 meV left. The size correction (after Kumagai and Oba) uses a static permittivity of 12.0 to 13.8 by axis.", "Each charge's spin was chosen in PBEsol, at a k-point that splits degenerate levels, so a higher one may be the true one. Only its likeliest places were calculated, so a lower one may have been missed. Only the nearest neighbours are listed, so longer bonds may be left out.", "The remaining notes are on the crystal's structure and ground state.", "The gap in r²SCAN is typically 20 to 30% too narrow, by our tests."], "caution": "Some of these results are doubtful; see the notes after them.", "values": {"stable_charges": null, "transition_levels": null, "formation_energy_with_fermi_level_at_valence_band_top_eV": null, "formation_energy_with_fermi_level_in_mid_gap_eV": null}, "structure": {"cell": {"a": 9.051, "b": 6.872, "c": 6.689, "beta": 106.13}, "sites": [["Y", "4e", 0.0268, 0.1253, 0.2325], ["Y", "4e", 0.3763, 0.1394, 0.0621], ["Si", "4e", 0.2995, 0.5884, 0.0277], ["O", "4e", 0.1153, 0.6352, 0.9922], ["O", "4e", 0.1139, 0.119, 0.94], ["O", "4e", 0.292, 0.0713, 0.3404], ["O", "4e", 0.3747, 0.0487, 0.728], ["O", "4e", 0.3961, 0.7188, 0.5216]], "relaxed_in": "r²SCAN", "starting_structure": "a calculated one from the Open Quantum Materials Database"}, "ground_state": {"method": "r²SCAN", "program": "our DFT code", "energy_above_hull_meV_per_atom": 12, "magnetic_order": "none"}, "notes_on_the_results": {"notes": ["The band edges are HSE06's, by our DFT code, 6.5 eV apart. Aligned by the mean electrostatic potential, HSE06's valence-band top lies 0.80 eV below r²SCAN's, and its conduction-band bottom 0.31 eV above r²SCAN's, whose gap is 5.41 eV with the supercell's settings. Unless it is said below, a deep level stays put while those edges move, so its depth changes by that edge's shift.", "The defect's levels aren't settled, since at a charge of 0 the whole cell rearranged. Started from the same rearrangement, the perfect supercell gains nothing that matters in PBEsol, so the rearrangement is the defect's own, and reaches too far for this cell.", "The study goes on without counting those runs of the defect, so none of the numbers below is settled. As the Fermi level rises through the gap, the defect's charge goes from +3 to +2, then +1, then 0. (+3/+2) lies 4.45 eV above the valence-band top and 2.07 eV below the conduction-band bottom. (+2/+1) lies 4.93 eV above the valence-band top and 1.59 eV below the conduction-band bottom. (+1/0) lies 6.23 eV above the valence-band top and 0.29 eV below the conduction-band bottom.", "At a charge of +3, it has 6 O at 2.16 to 2.31 Å, and one Y atom has moved 1.5 Å away from it. At a charge of +2, with one unpaired electron and 88% of the atoms' spin on two Y, it has 7 O at 2.16 to 2.63 Å, and one Y atom has moved 1.6 Å away from it. At a charge of +1, it has 6 O at 2.13 to 2.36 Å, and one Y atom has moved 1.6 Å away from it. At a charge of 0, with one unpaired electron and 54% of the atoms' spin on three Y, it has 6 O at 2.20 to 2.62 Å, and one Y atom has moved 1.5 Å away from it.", "Formation energy, not settled: 2.90 eV with the Fermi level in mid-gap (−6.88 eV at the valence-band top and 8.72 eV at the conduction-band bottom), under the conditions of growth that favour the defect most, with a chemical potential, counted from the element at 0 K, of −2.33 eV for Y, in equilibrium with elemental Si and solid Y₂O₃ from the Materials Project. Under the conditions that favour it least, it costs 5.89 eV more. Where the energy is below zero, the defect would form until it had moved the Fermi level.", "At a charge of +2 the defect can capture a hole from the valence-band top, which frees 4.45 eV. Its luminescence isn't settled, since its levels aren't, so these numbers are only for information. The atoms then move, by 4.9 amu^½ Å in mass-weighted distance, and give 1.09 eV to phonons, so the emission peaks at 3.36 eV. Of that relaxation, 0.35 eV is the correction for the cell's size, mostly for the ions' polarisation beyond it. The motion and its forces are only those within the cell. By the forces that set off that motion, the phonons' mean energy is 53 meV, and so the Huang–Rhys factor is 20. That makes the band 0.56 eV wide at half its height in the cold, and 0.64 eV at 300 K. The two states' parabolas cross 2.6 eV up, which is the classical barrier to capture without light. Any error in HSE06's gap passes into these energies.", "At a charge of 0 at least one starting structure didn't settle, or rearranged the whole cell, and is left out.", "These further numbers aren't settled. Another state at a charge of 0 isn't counted, since the whole cell rearranged. If it is counted, then by r²SCAN's own states, at +3, +2, +1, 0 and −1, (+1/0) lies 1.24 eV below the conduction-band bottom.", "The remaining notes are on the crystal's structure and ground state.", "The crystal lies 12 meV per atom above another structure of this formula, a measured one (COD 1542007) in space group C2/c."]}, "run_times": {"this_property": ["Our DFT code, r²SCAN single point (32 atoms, 24 k-points): 12 s on 4 vCPUs (AMD EPYC).", "Our DFT code, HSE06 single point with band energies (32 atoms, 18 k-points, bands at 2 k-points): 91 s on 16 vCPUs (AMD EPYC).", "Our DFT code, r²SCAN single point with band energies (32 atoms, 54 k-points, bands at 4 k-points): 13 s on 16 vCPUs (AMD EPYC).", "Our DFT code, r²SCAN DFPT Γ-point phonons, permittivity and Born charges with their ground state (32 atoms, 24 k-points, further k-points of its own for the field's response): 72 s on 16 vCPUs (AMD EPYC).", "pydefect, finite-size charge corrections, 18 runs: 2 to 4 s each on 4 vCPUs (AMD EPYC), summing to 49 s.", "Its runs, timed or not, include those on the perfect crystal, and any on an element, but not those behind its hull of competing phases."]}}